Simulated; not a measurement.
{"formula": "Li3GaP2", "space_group": "Ibam", "property": "spin–orbit splittings at the band edges", "method": {"name": "r²SCAN with spin–orbit coupling", "program": "dft", "known_error": "In our tests on 11 semiconductors with no atom heavier than tellurium, r²SCAN's split-off energies were typically 5% under the measured ones (in Carrier and Wei, arXiv:cond-mat/0403409), while its gaps are usually too narrow, and its spin splittings have had only one test against measurement (Sakano et al., arXiv:1205.3005)."}, "notes": ["The bands, and so the gap, were made self-consistent with spin–orbit coupling, with no atom moved.", "The crystal has an inversion, which with time reversal keeps every level twofold, so no band's spins are split.", "Coordinates of k are in the reciprocal axes of the conventional cell."], "structure": {"cell": {"a": 5.299, "b": 12.513, "c": 5.958}, "sites": [["Li", "4a", 0, 0, 0.25], ["Li", "8j", 0.2368, 0.1828, 0], ["Ga", "4b", 0.5, 0, 0.25], ["P", "8j", 0.2313, 0.3849, 0]], "relaxed_in": "r²SCAN", "starting_structure": "a calculated one, made by putting other elements into a structure from the Materials Project or the Crystallography Open Database and relaxing it with the learned potential PET-OMat"}, "values": {"r²SCAN_gap_without_the_coupling_eV": 0.68, "r²SCAN_gap_with_the_coupling_eV": 0.68, "valence_top_at": "Γ", "conduction_bottom_at": "zone-boundary point k = (0, 1, 0)", "valence_spin_splitting_meV": 0, "valence_spin_splitting_coefficient_α_eV_Å": 0, "conduction_spin_splitting_meV": 0, "conduction_spin_splitting_coefficient_α_eV_Å": 0}, "measured": ["Measured on Li3GaP2 (Cmce): band gap 2.18 eV (powder, UV-Vis reflectance)."], "ground_state": {"method": "r²SCAN", "program": "dft", "energy_above_hull_meV_per_atom": 78, "magnetic_order": "none"}, "notes_on_the_results": {"notes": ["Without the coupling, neither edge is a threefold level that lies clear of the other bands, so no split-off energy is given.", "The remaining notes are on the crystal's structure and ground state.", "The crystal lies 78 meV per atom above another structure of this formula, one from our own calculations in space group Cmce.", "At its size, the gap in r²SCAN is typically 20 to 40% too narrow, by our tests, and can be under half the real one."]}, "run_times": {"this_property": ["r²SCAN+SOC single point with band energies (12 atoms, 75 k-points, with a search for the band edges over many further k-points): 12 s on 16 vCPUs (Intel Xeon)."]}}